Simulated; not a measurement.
{"formula": "CuCo2(AsO4)2", "space_group": "P-1", "property": "magnetic ground state among collinear orders", "method": {"name": "r²SCAN+U (U = 3 eV on Cu and 2.3 eV on Co)", "program": "dft", "known_error": "On oxides and halides with a U in our tests, it told rightly whether a magnet has a net moment or is an antiferromagnet in 158 of 184, missed measured ordered moments by 0.3 μB on average, and gave an order to 10 of 11 that really have none. Its competing phases and elements may have used one too. Put on one zero, their energies agreed within 0.13 meV per atom in nine of ten, but about one magnetic run in fifty ended in another state."}, "notes": ["The moments are spins alone, and a site's is that within a sphere whose radius is about 0.4 of its atom's shortest bond.", "A label such as O1 counts that element's sites, in the structure's order.", "In our tests on ten oxides and oxychlorides of divalent Cu, the gap in r²SCAN with a U missed measured ones by 0.4 eV on average, and was from 1.0 too narrow to 0.4 too wide.", "Where Cu is beyond divalent, the gap and the moments can be false: r²SCAN with a U gave both to LaCuO₃, whose films are paramagnetic metals (Wang et al., arXiv:2504.07369, 2025)."], "caution": "Some of these results are doubtful; see the notes after them.", "values": {"magnetic_order": "antiferromagnetic", "kind_of_order_is_decided_in_this_method": true, "net_moment_μB_per_formula_unit": 0.0, "site_moments_μB": {"Cu": [0.71, -0.71], "Co": [2.57, -2.57], "O1": [0.03, -0.03], "O2": [0.03, -0.03], "O3": [0.04, -0.04]}, "list_of_orders": [{"order": "the ground state's order (spins opposed in all of the Co–Co pairs at 3.08 Å, all of the Co–Cu pairs at 3.41 Å, all at 3.67 Å and all at 4.12 Å)", "energy_meV_per_magnetic_atom": -14.5}, {"order": "Co opposed to Cu (spins opposed in none of the Co–Co pairs at 3.08 Å, all of the Co–Cu pairs at 3.41 Å, all at 3.67 Å and all at 4.12 Å)", "energy_meV_per_magnetic_atom": -12.6}, {"order": "spins opposed in all of the Co–Co pairs at 3.08 Å, all of the Co–Cu pairs at 3.41 Å, all at 3.67 Å and none at 4.12 Å", "energy_meV_per_magnetic_atom": -11.5}, {"order": "parallel spins", "energy_meV_per_magnetic_atom": 0}]}, "structure": {"cell": {"a": 5.043, "b": 5.323, "c": 6.671, "alpha": 70.57, "beta": 86.41, "gamma": 68.32}, "sites": [["Cu", "1a", 0, 0, 0], ["Co", "2i", 0.2775, 0.2357, 0.3227], ["As", "2i", 0.3653, 0.3583, 0.7839], ["O", "2i", 0.1401, 0.6919, 0.6605], ["O", "2i", 0.2341, 0.2061, 0.0146], ["O", "2i", 0.3111, 0.6317, 0.1635], ["O", "2i", 0.4042, 0.1527, 0.6281]], "relaxed_in": "r²SCAN+U (U = 3 eV on Cu and 2.3 eV on Co)", "starting_structure": "a calculated one from the Open Quantum Materials Database"}, "ground_state": {"method": "r²SCAN+U", "program": "dft", "energy_above_hull_meV_per_atom": 0}, "notes_on_the_results": {"notes": ["By their coarse meshes of k-points, the list's energies can be several meV off.", "Spins are opposed in all of the Co–Co pairs at 3.08 Å and in all of the Co–Cu pairs at 3.41 Å. The spins form alternating (001) layers, 2.0 to 2.2 Å apart.", "This is the lowest state found from 25 collinear starts. The list's distances and energies, per Cu or Co atom, are from rougher runs with fewer k-points, on the structure relaxed from parallel spins. With the two compared states relaxed and with the full k-points, this state lies 14.8 meV per Cu or Co atom below parallel spins. The list leaves out further states, from −11.4 up.", "The electrons with a U may settle in several states, and this is the lowest that a search found in this cell."]}}